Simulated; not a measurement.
{"formula": "U3O8(OH)2", "space_group": "P-1", "property": "Bader charges", "method": {"name": "r²SCAN, with Bader's analysis of the density", "program": "our DFT code", "known_error": "In our tests on over 100 crystals, our DFT code's and VASP's mean charges of an element differed by 0.01 e in the median, and by about 0.3 e at most, in perchlorates, where our DFT code's match a calculation with all the electrons."}, "notes": ["Sites are numbered by element in the order of the structure's list, and are given only where an element's atoms differ by 0.05 e or more.", "A Bader charge is not an oxidation state: in a salt it's usually smaller, and in an alloy it also counts how the atoms share the space.", "Our own script averages the atoms' charges, and gives any maximum of the density on a bond between two like atoms of a non-metal or metalloid to those atoms.", "The values leave out spin–orbit coupling.", "The remaining notes are on the crystal's structure and ground state.", "Where empty 5f levels set the gap, that in r²SCAN can be far narrower than a hybrid functional's, and we haven't tested it against measurement.", "With spin–orbit coupling a gap in r²SCAN is usually too narrow, so it needn't be nearer the real one than the gap without."], "caution": "The crystal's structure or ground state is in some doubt; see the notes after the results.", "structure": {"cell": {"a": 5.53, "b": 5.856, "c": 7.463, "alpha": 74.6, "beta": 72.29, "gamma": 73.58}, "sites": [["U", "1a", 0, 0, 0], ["U", "2i", 0.4487, 0.5616, 0.249], ["O", "2i", 0.0994, 0.9324, 0.2277], ["O", "2i", 0.2124, 0.3776, 0.3385], ["O", "2i", 0.3033, 0.6879, 0.9585], ["O", "2i", 0.3048, 0.6795, 0.5474], ["O", "2i", 0.3084, 0.2427, 0.851], ["H", "2i", 0.116, 0.7024, 0.5918]], "relaxed_in": "r²SCAN", "starting_structure": "a calculated one from the Materials Project"}, "values": {"mean_charges_e": {"U": 3.06, "O": -1.05, "H": 0.63}, "charges_of_unlike_sites_e": {"O1": -0.97, "O2": -0.9, "O3": -1.14, "O4": -1.2, "O5": -1.03}, "mean_basin_volumes_Å3": {"U": 14.7, "O": 16.4, "H": 1.9}}, "ground_state": {"method": "r²SCAN", "program": "our DFT code", "energy_above_hull_meV_per_atom": 0, "magnetic_order": "none"}, "notes_on_the_results": {"notes": ["The basins leave out 2% of the cell, where the density is under 0.001 electrons per bohr³.", "The remaining notes are on the crystal's structure and ground state.", "Only estimates put some other structures of this formula higher, so one may still be lower. They rest on stored DFT results in our DFT code's r²SCAN+rVV10, shifted by a fit to the scale of our DFT code's r²SCAN. Only the shift depends on structures that a learned potential relaxed."]}, "run_times": {"this_property": ["Our DFT code, r²SCAN single point with Bader charges (15 atoms, 196 k-points): 26 s on 16 vCPUs (AMD EPYC)."]}}